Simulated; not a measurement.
{"formula": "CaScO(BO3)", "space_group": "Pnma", "property": "phonon spectrum", "method": {"name": "harmonic phonons by finite displacements in r²SCAN", "program": "The DFT code for the forces and phonopy 4.13 for the interpolation, with our own scripts for the force constants and sums", "known_error": "In our tests of r²SCAN on insulators without moments, the highest optical frequency at Γ, without any longitudinal shift, was typically 1.3% from the measured one (91 crystals) and the entropy at 298 K 1.2% (62), with nine in ten within about 6 and 4%, but one soft polar mode was 30% too low."}, "notes": ["The force constants are from frozen waves at 12 distinct wavevectors, on a superlattice that is at least 13 Å across.", "The LO–TO splitting is from Born charges and ε∞ found by perturbation theory with r²SCAN.", "The optical frequencies at Γ are without the shift of the longitudinal modes.", "The sums over the modes are given whether or not the crystal survives to each temperature, and leave out anharmonicity and thermal expansion.", "An instability between the calculated wavevectors could be missed, as could a weak one to a uniform strain.", "The Debye temperature is that of a Debye spectrum with the same mean frequency, and can lie far from the usual one, which rests on the sound waves.", "The dispersion's lines are in the reciprocal axes of the conventional cell, and run from Γ up to the wave that doubles the primitive cell. A point with * is interpolated, which is least sure for the lowest branches, and can make a real mode imaginary. At ζ = 0 the longitudinal modes have their shift for that direction.", "Wavevectors q are in the reciprocal axes of the conventional cell.", "The remaining notes are on the crystal's structure and ground state.", "The gap in r²SCAN is typically 20 to 30% too narrow, by our tests."], "values": {"has_imaginary_modes": false, "highest_frequency_cm-1": 1373, "optical_frequencies_at_gamma_cm-1": [85, 97, 102, 113, 115, 117, 126, 136, 142, 162, 163, 167, 186, 186, 190, 199, 208, 214, 216, 220, 220, 226, 228, 244, 252, 264, 265, 266, 266, 273, 289, 295, 296, 302, 303, 304, 307, 311, 325, 332, 335, 355, 355, 367, 404, 405, 406, 446, 446, 450, 453, 479, 498, 515, 542, 546, 566, 609, 609, 619, 621, 636, 639, 641, 642, 718, 718, 718, 718, 951, 953, 954, 955, 1234, 1237, 1248, 1301, 1316, 1328, 1332, 1363], "highest_longitudinal_frequency_at_gamma_cm-1": 1373, "frequencies_at_zone_boundary_cm-1": {"q = (1/2, 0, 0)": [52, 52, 83, 83, 84, 84, 108, 108, 131, 131, 140, 140, 152, 152, 169, 169, 186, 186, 205, 205, 208, 208, 217, 217, 237, 237, 247, 247, 248, 248, 265, 265, 290, 290, 296, 296, 303, 303, 311, 311, 326, 326, 341, 341, 364, 364, 405, 405, 413, 413, 446, 446, 448, 448, 497, 497, 545, 545, 578, 578, 609, 609, 619, 619, 627, 627, 653, 653, 718, 718, 718, 718, 952, 952, 954, 954, 1236, 1236, 1290, 1290, 1345, 1345, 1361, 1361], "q = (0, 0, 1/2)": [56, 56, 76, 76, 91, 91, 109, 109, 136, 136, 154, 154, 167, 167, 179, 179, 190, 190, 195, 195, 200, 200, 217, 217, 256, 256, 256, 256, 260, 260, 269, 269, 284, 284, 296, 296, 303, 303, 307, 307, 311, 311, 326, 326, 350, 350, 404, 404, 405, 405, 446, 446, 456, 456, 529, 529, 536, 536, 561, 561, 610, 610, 620, 620, 637, 637, 639, 639, 718, 718, 718, 718, 952, 952, 954, 954, 1250, 1250, 1295, 1295, 1332, 1332, 1357, 1357], "q = (1/2, 0, 1/2)": [65, 65, 86, 86, 92, 92, 95, 95, 142, 142, 145, 145, 157, 157, 187, 187, 197, 197, 201, 201, 207, 207, 216, 216, 233, 233, 250, 250, 257, 257, 258, 258, 265, 265, 296, 296, 303, 303, 313, 313, 321, 321, 352, 352, 360, 360, 400, 400, 405, 405, 446, 446, 464, 464, 493, 493, 543, 543, 572, 572, 609, 609, 619, 619, 632, 632, 647, 647, 718, 718, 718, 718, 953, 953, 954, 954, 1251, 1251, 1281, 1281, 1341, 1341, 1360, 1360], "q = (0, 1/2, 0)": [87, 87, 93, 93, 162, 162, 171, 171, 171, 171, 194, 194, 212, 212, 216, 216, 218, 218, 226, 226, 243, 243, 256, 256, 260, 260, 270, 270, 276, 276, 300, 300, 316, 316, 322, 322, 338, 338, 343, 343, 351, 351, 352, 352, 385, 385, 388, 388, 404, 404, 415, 415, 485, 485, 489, 489, 546, 546, 559, 559, 602, 602, 609, 609, 611, 611, 624, 624, 766, 766, 768, 768, 942, 942, 943, 943, 1239, 1239, 1240, 1240, 1252, 1252, 1259, 1259], "q = (1/2, 1/2, 0)": [90, 90, 90, 90, 168, 168, 168, 168, 181, 181, 181, 181, 211, 211, 211, 211, 224, 224, 224, 224, 252, 252, 252, 252, 262, 262, 262, 262, 292, 292, 292, 292, 320, 320, 320, 320, 333, 333, 333, 333, 352, 352, 352, 352, 388, 388, 388, 388, 411, 411, 411, 411, 488, 488, 488, 488, 551, 551, 551, 551, 604, 604, 604, 604, 620, 620, 620, 620, 767, 767, 767, 767, 943, 943, 943, 943, 1239, 1239, 1239, 1239, 1256, 1256, 1256, 1256], "q = (0, 1/2, 1/2)": [105, 105, 114, 114, 164, 164, 167, 167, 179, 179, 189, 189, 205, 205, 209, 209, 212, 212, 223, 223, 242, 242, 249, 249, 272, 272, 275, 275, 296, 296, 296, 296, 315, 315, 319, 319, 327, 327, 335, 335, 337, 337, 370, 370, 384, 384, 387, 387, 401, 401, 413, 413, 485, 485, 492, 492, 548, 548, 564, 564, 603, 603, 606, 606, 611, 611, 624, 624, 766, 766, 768, 768, 943, 943, 943, 943, 1239, 1239, 1240, 1240, 1252, 1252, 1259, 1259], "q = (1/2, 1/2, 1/2)": [109, 109, 109, 109, 166, 166, 166, 166, 185, 185, 185, 185, 206, 206, 206, 206, 220, 220, 220, 220, 242, 242, 242, 242, 278, 278, 278, 278, 292, 292, 292, 292, 319, 319, 319, 319, 330, 330, 330, 330, 349, 349, 349, 349, 387, 387, 387, 387, 410, 410, 410, 410, 488, 488, 488, 488, 556, 556, 556, 556, 603, 603, 603, 603, 620, 620, 620, 620, 767, 767, 767, 767, 943, 943, 943, 943, 1239, 1239, 1239, 1239, 1256, 1256, 1256, 1256]}, "dispersion_cm-1": {"(ζ, 0, 0)": {"ζ = 0": [0, 0, 0, 85, 97, 102, 113, 115, 117, 126, 136, 142, 161, 163, 167, 185, 186, 190, 199, 208, 214, 216, 220, 220, 226, 228, 244, 252, 264, 265, 266, 266, 273, 289, 295, 296, 303, 304, 304, 307, 311, 332, 335, 348, 355, 367, 404, 405, 406, 425, 446, 446, 450, 453, 479, 513, 542, 546, 566, 587, 609, 609, 619, 621, 636, 641, 641, 642, 718, 718, 718, 718, 951, 953, 954, 955, 1234, 1237, 1301, 1314, 1316, 1328, 1363, 1373], "ζ = 1/4*": [26, 43, 70, 74, 88, 100, 104, 114, 122, 123, 132, 142, 152, 164, 169, 185, 188, 201, 204, 205, 207, 215, 216, 219, 219, 236, 236, 245, 251, 264, 265, 266, 286, 296, 296, 299, 303, 304, 308, 309, 311, 331, 336, 347, 358, 367, 404, 405, 407, 421, 446, 446, 449, 451, 484, 508, 543, 545, 570, 585, 609, 609, 619, 621, 628, 633, 649, 650, 718, 718, 718, 718, 952, 953, 954, 955, 1235, 1237, 1292, 1301, 1328, 1342, 1360, 1370], "ζ = 1/2": [52, 52, 83, 83, 84, 84, 108, 108, 131, 131, 140, 140, 152, 152, 169, 169, 186, 186, 205, 205, 208, 208, 217, 217, 237, 237, 247, 247, 248, 248, 265, 265, 290, 290, 296, 296, 303, 303, 311, 311, 326, 326, 341, 341, 364, 364, 405, 405, 413, 413, 446, 446, 448, 448, 497, 497, 545, 545, 578, 578, 609, 609, 619, 619, 627, 627, 653, 653, 718, 718, 718, 718, 952, 952, 954, 954, 1236, 1236, 1290, 1290, 1345, 1345, 1361, 1361]}, "(0, ζ, 0)": {"ζ = 0": [0, 0, 0, 85, 97, 102, 113, 115, 117, 126, 136, 142, 161, 163, 167, 185, 186, 199, 208, 214, 216, 220, 220, 226, 228, 232, 244, 252, 264, 266, 266, 267, 273, 289, 296, 302, 303, 304, 307, 311, 325, 327, 332, 335, 355, 355, 367, 405, 406, 446, 446, 450, 453, 479, 498, 515, 542, 546, 566, 566, 609, 609, 619, 621, 636, 639, 641, 642, 718, 718, 718, 764, 951, 953, 954, 955, 1234, 1237, 1248, 1301, 1316, 1328, 1332, 1363], "ζ = 1/4": [73, 83, 91, 99, 113, 127, 163, 165, 168, 174, 174, 186, 186, 188, 194, 196, 209, 216, 218, 223, 232, 235, 243, 243, 247, 261, 273, 276, 277, 280, 281, 284, 288, 290, 295, 309, 317, 323, 324, 326, 328, 333, 343, 345, 352, 369, 371, 380, 403, 420, 422, 428, 482, 484, 506, 522, 531, 536, 551, 575, 603, 608, 614, 614, 622, 627, 629, 639, 745, 746, 748, 766, 945, 948, 949, 949, 1231, 1232, 1245, 1277, 1278, 1282, 1290, 1309], "ζ = 1/2": [87, 87, 93, 93, 162, 162, 171, 171, 171, 171, 194, 194, 212, 212, 216, 216, 218, 218, 226, 226, 243, 243, 256, 256, 260, 260, 270, 270, 276, 276, 300, 300, 316, 316, 322, 322, 338, 338, 343, 343, 351, 351, 352, 352, 385, 385, 388, 388, 404, 404, 415, 415, 485, 485, 489, 489, 546, 546, 559, 559, 602, 602, 609, 609, 611, 611, 624, 624, 766, 766, 768, 768, 942, 942, 943, 943, 1239, 1239, 1240, 1240, 1252, 1252, 1259, 1259]}, "(0, 0, ζ)": {"ζ = 0": [0, 0, 0, 85, 97, 102, 115, 117, 126, 132, 136, 142, 161, 163, 183, 185, 186, 190, 199, 208, 214, 216, 220, 220, 226, 244, 248, 252, 265, 266, 266, 273, 278, 289, 295, 296, 302, 303, 304, 311, 321, 325, 332, 335, 355, 367, 386, 404, 405, 406, 446, 446, 450, 453, 498, 515, 542, 546, 564, 579, 609, 609, 619, 621, 636, 639, 641, 643, 718, 718, 718, 718, 951, 953, 954, 955, 1237, 1248, 1301, 1305, 1328, 1332, 1354, 1363], "ζ = 1/4*": [29, 47, 59, 79, 83, 100, 121, 123, 126, 137, 139, 141, 159, 160, 176, 186, 190, 193, 196, 205, 208, 215, 219, 223, 231, 248, 254, 255, 262, 265, 268, 275, 280, 281, 296, 296, 297, 303, 304, 316, 317, 320, 330, 332, 351, 355, 396, 404, 405, 406, 446, 446, 453, 454, 508, 521, 540, 550, 555, 573, 606, 614, 617, 621, 637, 638, 640, 641, 718, 718, 718, 718, 951, 953, 954, 955, 1243, 1249, 1292, 1313, 1318, 1337, 1355, 1361], "ζ = 1/2": [56, 56, 76, 76, 91, 91, 109, 109, 136, 136, 154, 154, 167, 167, 179, 179, 190, 190, 195, 195, 200, 200, 217, 217, 256, 256, 256, 256, 260, 260, 269, 269, 284, 284, 296, 296, 303, 303, 307, 307, 311, 311, 326, 326, 350, 350, 404, 404, 405, 405, 446, 446, 456, 456, 529, 529, 536, 536, 561, 561, 610, 610, 620, 620, 637, 637, 639, 639, 718, 718, 718, 718, 952, 952, 954, 954, 1250, 1250, 1295, 1295, 1332, 1332, 1357, 1357]}}, "density_of_states": {"bin_width_cm-1": 100, "percent_of_modes": [4, 14, 23, 17, 8, 6, 10, 5, 0, 5, 0, 0, 8, 2]}, "mean_frequency_cm-1": 469, "mean_frequency_by_element_cm-1": {"Ca": 235, "Sc": 273, "B": 897, "O": 469}, "debye_temperature_of_the_mean_frequency_K": 899, "widest_gap_cm-1": 276, "branch_groups": [{"branches": 60, "range_cm-1": [0, 587], "kinetic_energy_percent": {"O": 56, "Ca": 20, "Sc": 20}}, {"branches": 8, "range_cm-1": [601, 653], "kinetic_energy_percent": {"O": 90}}, {"branches": 4, "range_cm-1": [718, 769], "kinetic_energy_percent": {"B": 75, "O": 24}}, {"branches": 4, "range_cm-1": [942, 955], "kinetic_energy_percent": {"O": 99}}, {"branches": 8, "range_cm-1": [1231, 1373], "kinetic_energy_percent": {"B": 73, "O": 27}}], "zero_point_energy_meV_per_atom": 87.2, "vibrational_free_energy_meV_per_atom": {"50 K": 87, "100 K": 86, "200 K": 79, "298 K": 66, "600 K": -7, "1000 K": -157}, "vibrational_entropy_J_per_K_mol_atoms": {"50 K": 0.7, "100 K": 3.3, "200 K": 10.0, "298 K": 16.1, "600 K": 29.8, "1000 K": 41.5}, "isochoric_heat_capacity_J_per_K_mol_atoms": {"50 K": 1.8, "100 K": 6.3, "200 K": 13.2, "298 K": 17.0, "600 K": 21.8, "1000 K": 23.6}, "isochoric_specific_heat_at_298_K_J_per_g_K": 0.744, "mean_on_site_force_constant_N_per_m": {"Ca": 150, "Sc": 248, "B": 616, "O": 283}, "rms_displacement_along_one_axis_at_298_K_Å": {"Ca": 0.078, "Sc": 0.077, "B": 0.076, "O": 0.091}, "rms_displacement_along_one_axis_at_0_K_Å": {"Ca": 0.046, "Sc": 0.043, "B": 0.053, "O": 0.058}, "rms_displacement_by_axis_at_298_K_Å": {"Ca": {"a": 0.071, "b": 0.076, "c": 0.086}, "Sc": {"a": 0.069, "b": 0.069, "c": 0.091}, "B": {"a": 0.073, "b": 0.077, "c": 0.078}, "O": {"a": 0.082, "b": 0.093, "c": 0.098}}}, "structure": {"cell": {"a": 10.273, "b": 3.349, "c": 9.386}, "sites": [["Ca", "4c", 0.089, 0.25, 0.1563], ["Sc", "4c", 0.1085, 0.25, 0.5733], ["B", "4c", 0.1967, 0.25, 0.8649], ["O", "4c", 0.0028, 0.25, 0.3839], ["O", "4c", 0.0636, 0.25, 0.8751], ["O", "4c", 0.2577, 0.25, 0.7339], ["O", "4c", 0.2682, 0.25, 0.9897]], "relaxed_in": "r²SCAN", "starting_structure": "a measured one from the Crystallography Open Database"}, "ground_state": {"method": "r²SCAN", "program": "dft", "energy_above_hull_meV_per_atom": 0, "magnetic_order": "none"}, "notes_on_the_results": {"notes": ["The zone's boundary is listed only where a wave doubles the cell. The softest mode there has 41% of its kinetic energy on O, 33% on Sc and 23% on Ca, and moves the atoms mostly along b."]}, "run_times": {"this_property": ["r²SCAN single point, 29 runs (28 atoms, 32 k-points): 22 to 53 s each on 4 vCPUs (AMD EPYC), summing to 16 min.", "r²SCAN single point, 86 runs (56 atoms, 16 k-points): 17 to 32 s each on 16 vCPUs (AMD EPYC), summing to 29 min.", "r²SCAN single point, 44 runs (112 atoms): from 22 s (2×2×2 k-mesh) to 52 s (8 k-points) on 16 vCPUs, summing to 26 min.", "r²SCAN DFPT permittivity and Born charges with their ground state (28 atoms, 32 k-points, further k-points of its own for the field's response): 13 s on 16 vCPUs (AMD EPYC).", "phonopy, phonon spectrum and thermal properties from given force constants (28 atoms): 12 s on 4 vCPUs (Intel Xeon).", "phonopy, phonon density of states from given force constants (28 atoms): 3 s on 4 vCPUs (Intel Xeon).", "phonopy, phonon dispersion from given force constants (28 atoms): 2 s on 4 vCPUs (Intel Xeon).", "Together these used 16 vCPU-hours."]}}